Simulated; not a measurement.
{"formula": "SrSnSe2", "space_group": "P2_1/m", "property": "effective masses", "method": {"name": "r²SCAN+rVV10 without spin–orbit coupling or phonons, as the bare bands' conductivity masses, averaged over each edge's carriers at 300 K", "program": "The DFT code and BoltzTraP2 26.3.1", "known_error": "In our tests against HSE06 with spin–orbit coupling, r²SCAN's mean masses were 8% off for the electrons of 12 semiconductors and 13% off for the holes of nine, which were mostly too light."}, "notes": ["A carrier's mass is the harmonic mean over directions.", "The distance to the next band is the least at one k-point, among the states within 0.1 eV of the edge.", "Spin–orbit coupling on its heavy atoms can change the masses markedly.", "Coordinates of k are in the reciprocal axes of the conventional cell."], "caution": "The crystal's structure or ground state is in some doubt; see the notes after the results.", "structure": {"cell": {"a": 4.396, "b": 4.315, "c": 12.319, "beta": 90.78}, "sites": [["Sr", "2e", 0.2524, 0.25, 0.1286], ["Sn", "2e", 0.2283, 0.25, 0.6245], ["Se", "2e", 0.1962, 0.25, 0.3778], ["Se", "2e", 0.246, 0.25, 0.8729]], "relaxed_in": "r²SCAN+rVV10", "starting_structure": "a calculated one from the Open Quantum Materials Database"}, "values": {"electron_mass_mₑ": 0.28, "electron_masses_by_direction_mₑ": {"along a": 0.15, "along b": 0.27, "along c": 7.5}, "electron_density_of_states_mass_mₑ": 0.84, "effective_density_of_conduction_states_at_300_K_per_cm3": 1.9e+19, "conduction_bottom_at": "near k = (0.45, 0, 0)", "distance_to_the_next_conduction_band_eV": 0.06, "hole_mass_mₑ": 0.23, "hole_masses_by_direction_mₑ": {"along b": 0.15, "along a": 0.16, "along c": 3.7}, "hole_density_of_states_mass_mₑ": 0.58, "effective_density_of_valence_states_at_300_K_per_cm3": 1.1e+19, "valence_top_at": "near k = (0.46, 0, −0.51)", "distance_to_the_next_valence_band_eV": 0.09}, "ground_state": {"method": "r²SCAN+rVV10", "program": "dft", "energy_above_hull_meV_per_atom": 41, "magnetic_order": "none"}, "notes_on_the_results": {"notes": ["The interpolation failed our checks on a uniform k-mesh of 240 points, so these masses are from one of 600, with any finer points near the band edges.", "The remaining notes are on the crystal's structure and ground state.", "Another structure of this formula, one from Alexandria in space group Cm, lies 23 meV per atom below the crystal.", "At its size, the gap in r²SCAN+rVV10 is typically 20 to 40% too narrow, by our tests, and can be under half the real one."]}, "run_times": {"this_property": ["r²SCAN+rVV10 single point with band energies, 11 runs (8 atoms, 100 k-points): from 7 s (bands at 171 k-points) to 17 s (bands at 541 k-points) on 16 vCPUs (AMD EPYC), summing to 2.4 min.", "r²SCAN+rVV10 single point with band energies, 3 runs (8 atoms, 100 k-points): from 10 s (bands at 2 k-points) to 13 s (bands at 1 k-point) on 4 vCPUs, summing to 35 s.", "BoltzTraP2, band interpolation and Boltzmann transport (8 atoms, 4 bands, 543 irreducible k-points): 39 s on 4 vCPUs (AMD EPYC).", "BoltzTraP2, band interpolation and Boltzmann transport (8 atoms, 4 bands, 1,976 irreducible k-points): 2.6 min on 32 vCPUs (AMD EPYC).", "Together these used 2.1 vCPU-hours."]}}